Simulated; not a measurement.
{"formula": "Y3Ni2PtIn3", "space_group": "P-62m", "property": "orbital make-up of the electronic states", "method": {"name": "r²SCAN, with Löwdin's projections of the states", "program": "our DFT code", "known_error": "In our tests on 61 crystals, our DFT code and VASP agreed within 0.05 eV on a centre and 1 point on a share nine times in ten, but another choice of orbitals often changes a share by 10 to 60% of itself, and typically moves a centre by 0.1 eV, or by 0.3 for an early metal's d and 0.7 for a metal's p."}, "notes": ["Our DFT code projects the states on free atoms' orbitals, made orthogonal by Löwdin's method, and our own script averages over energy, so counts and shares are approximate.", "A shell's centre is the mean energy of the middle 80% of its filled states, over all its element's atoms, and its marks are the means around their 10% and 90% points. Its count includes its share of the bonds, so a formally empty shell has one too.", "Energies are from the Fermi level, and states are counted down to −12 eV, or −17 for Y 4d, In 5s and In 5p. A shell may have gaps between its marks, so its centre is a mean and needn't be a level. Weight in a distant band can pull a mark far out, and the centre too.", "Densities of states are of both spins, and are converged to about 5%, except beside narrow peaks and in dips. Those at the Fermi level are averaged over about 0.1 eV, so beside a steep edge they take in its tail.", "The rest of the states lies in shells that aren't named, such as most elements' outer s, or in no orbital, as between the atoms. Most metals' empty p shells aren't projected on, so their neighbours' counts and shares take in part of that weight.", "The d shell of Y is wide enough to take in part of the neighbours' states, so its weight in the filled states and at the Fermi level can be too high.", "These states are calculated without spin–orbit coupling, which would split In 5p and Pt 5d."], "values": {"filled_shells": {"Y 4d": {"electrons_per_atom": 2.1, "centre_eV": -2.07, "lower_mark_eV": -5.3, "upper_mark_eV": -0.2}, "Ni 3d": {"electrons_per_atom": 8.9, "centre_eV": -1.56, "lower_mark_eV": -2.1, "upper_mark_eV": -0.9}, "Pt 5d": {"electrons_per_atom": 9.0, "centre_eV": -3.4, "lower_mark_eV": -4.7, "upper_mark_eV": -2.1}, "In 5s": {"electrons_per_atom": 1.2, "centre_eV": -5.92, "lower_mark_eV": -7.9, "upper_mark_eV": -2.2}, "In 5p": {"electrons_per_atom": 2.3, "centre_eV": -2.48, "lower_mark_eV": -5.5, "upper_mark_eV": -0.3}}, "states_at_the_fermi_level_per_eV_per_atom": 0.9, "mean_states_per_eV_per_atom_in_ranges_from_the_fermi_level": {"−1.5 to 0 eV": 0.97, "−0.3 to 0 eV": 0.84, "0 to 0.3 eV": 0.6, "0 to 1.5 eV": 0.44}, "shares_at_the_fermi_level_percent": {"Y 4d": 39, "In 5p": 33, "Ni 3d": 13, "Pt 5d": 4, "In 5s": 1, "the rest": 9}, "states_at_the_fermi_level_per_eV_per_atom_of_its_element": {"Y 4d": 1.07, "Ni 3d": 0.54, "Pt 5d": 0.31, "In 5s": 0.025, "In 5p": 0.89}}, "structure": {"cell": {"a": 7.471, "c": 3.866}, "sites": [["Y", "3f", 0.4062, 0, 0], ["Ni", "2d", "1/3", "2/3", 0.5], ["Pt", "1a", 0, 0, 0], ["In", "3g", 0.7329, 0, 0.5]], "relaxed_in": "r²SCAN", "starting_structure": "a calculated one from the Open Quantum Materials Database"}, "ground_state": {"method": "r²SCAN", "program": "our DFT code", "energy_above_hull_meV_per_atom": 59, "magnetic_order": "none"}, "notes_on_the_results": {"notes": ["Within 1.5 eV of the Fermi level the density of states, per eV and atom and averaged over about 0.1 eV, is highest (2.67) at the lower end of that range. Within 1.5 eV of the Fermi level it is lowest (0.30) at +0.95 eV."]}, "run_times": {"this_property": ["Our DFT code, r²SCAN single point with density of states (9 atoms, 324 k-points, 1,700-point k-mesh for the density of states): 24 s on 16 vCPUs (AMD EPYC)."]}}